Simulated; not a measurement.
{"formula": "BaLaAlO4", "space_group": "P2_12_12_1", "property": "phonon spectrum", "method": {"name": "harmonic phonons by finite displacements in r²SCAN", "program": "The DFT code for the forces and phonopy 4.13 for the interpolation, with our own scripts for the force constants and sums", "known_error": "In our tests of r²SCAN on insulators without moments, the highest optical frequency at Γ, without any longitudinal shift, was typically 1.3% from the measured one (91 crystals) and the entropy at 298 K 1.2% (62), with nine in ten within about 6 and 4%, but one soft polar mode was 30% too low."}, "notes": ["The force constants are from frozen waves at 8 distinct wavevectors, on a superlattice that is at least 11 Å across.", "The LO–TO splitting is from Born charges and ε∞ found by perturbation theory with r²SCAN.", "The optical frequencies at Γ are without the shift of the longitudinal modes.", "The sums over the modes are given whether or not the crystal survives to each temperature, and leave out anharmonicity and thermal expansion.", "An instability between the calculated wavevectors could be missed, as could a weak one to a uniform strain.", "The Debye temperature is that of a Debye spectrum with the same mean frequency, and can lie far from the usual one, which rests on the sound waves.", "The dispersion's lines are in the reciprocal axes of the conventional cell, and run from Γ up to the wave that doubles the primitive cell. A point with * is interpolated, which is least sure for the lowest branches, and can make a real mode imaginary. At ζ = 0 the longitudinal modes have their shift for that direction.", "Wavevectors q are in the reciprocal axes of the conventional cell.", "The remaining notes are on the crystal's structure and ground state.", "The gap in r²SCAN is typically 20 to 30% too narrow, by our tests."], "values": {"has_imaginary_modes": false, "highest_frequency_cm-1": 808, "optical_frequencies_at_gamma_cm-1": [67, 78, 79, 82, 82, 85, 86, 93, 95, 102, 107, 110, 111, 111, 118, 121, 123, 129, 132, 133, 133, 154, 156, 156, 160, 163, 170, 176, 178, 180, 189, 193, 199, 204, 211, 215, 224, 227, 229, 247, 251, 252, 263, 266, 271, 273, 289, 317, 317, 322, 363, 370, 374, 389, 399, 404, 420, 427, 434, 442, 448, 458, 464, 467, 483, 677, 682, 684, 684, 694, 697, 701, 716, 720, 728, 733, 753, 753, 761, 772, 792], "highest_longitudinal_frequency_at_gamma_cm-1": 808, "frequencies_at_zone_boundary_cm-1": {"q = (0, 0, 1/2)": [47, 47, 51, 51, 77, 77, 87, 87, 89, 89, 92, 92, 103, 103, 110, 110, 115, 115, 123, 123, 132, 132, 146, 146, 153, 153, 163, 163, 169, 169, 177, 177, 184, 184, 200, 200, 212, 212, 220, 220, 231, 231, 237, 237, 264, 264, 276, 276, 305, 305, 323, 323, 345, 345, 373, 373, 396, 396, 413, 413, 435, 435, 449, 449, 456, 456, 490, 490, 680, 680, 685, 685, 696, 696, 709, 709, 728, 728, 756, 756, 760, 760, 799, 799], "q = (0, 1/2, 0)": [56, 56, 62, 62, 79, 79, 84, 84, 88, 88, 104, 104, 106, 106, 112, 112, 119, 119, 127, 127, 138, 138, 141, 141, 153, 153, 166, 166, 173, 173, 176, 176, 189, 189, 203, 203, 210, 210, 214, 214, 237, 237, 241, 241, 270, 270, 278, 278, 295, 295, 308, 308, 337, 337, 379, 379, 394, 394, 426, 426, 429, 429, 443, 443, 457, 457, 472, 472, 684, 684, 688, 688, 699, 699, 715, 715, 730, 730, 745, 745, 774, 774, 790, 790], "q = (1/2, 0, 0)": [62, 62, 70, 70, 78, 78, 79, 79, 88, 88, 94, 94, 104, 104, 118, 118, 127, 127, 133, 133, 138, 138, 151, 151, 152, 152, 175, 175, 184, 184, 191, 191, 203, 203, 207, 207, 219, 219, 232, 232, 237, 237, 241, 241, 249, 249, 272, 272, 304, 304, 311, 311, 352, 352, 368, 368, 402, 402, 407, 407, 433, 433, 455, 455, 467, 467, 475, 475, 691, 691, 694, 694, 700, 700, 712, 712, 725, 725, 735, 735, 754, 754, 807, 807], "q = (1/2, 0, 1/2)": [62, 62, 74, 74, 78, 78, 81, 81, 88, 88, 93, 93, 104, 104, 108, 108, 121, 121, 133, 133, 141, 141, 143, 143, 148, 148, 182, 182, 185, 185, 191, 191, 198, 198, 209, 209, 219, 219, 222, 222, 237, 237, 257, 257, 258, 258, 277, 277, 297, 297, 313, 313, 348, 348, 362, 362, 403, 403, 403, 403, 432, 432, 463, 463, 466, 466, 475, 475, 686, 686, 693, 693, 706, 706, 709, 709, 729, 729, 733, 733, 755, 755, 806, 806], "q = (0, 1/2, 1/2)": [69, 69, 72, 72, 72, 72, 75, 75, 90, 90, 101, 101, 111, 111, 113, 113, 125, 125, 129, 129, 143, 143, 148, 148, 162, 162, 167, 167, 172, 172, 172, 172, 186, 186, 200, 200, 202, 202, 220, 220, 224, 224, 243, 243, 265, 265, 270, 270, 307, 307, 308, 308, 338, 338, 378, 378, 395, 395, 419, 419, 436, 436, 441, 441, 456, 456, 476, 476, 682, 682, 690, 690, 701, 701, 709, 709, 736, 736, 744, 744, 780, 780, 783, 783], "q = (1/2, 1/2, 0)": [73, 73, 78, 78, 82, 82, 85, 85, 96, 96, 100, 100, 103, 103, 113, 113, 137, 137, 139, 139, 144, 144, 148, 148, 174, 174, 174, 174, 192, 192, 192, 192, 206, 206, 209, 209, 216, 216, 223, 223, 230, 230, 238, 238, 256, 256, 259, 259, 311, 311, 327, 327, 358, 358, 359, 359, 396, 396, 411, 411, 426, 426, 441, 441, 455, 455, 479, 479, 693, 693, 695, 695, 703, 703, 707, 707, 735, 735, 736, 736, 775, 775, 787, 787], "q = (1/2, 1/2, 1/2)": [77, 77, 77, 77, 85, 85, 85, 85, 93, 93, 93, 93, 108, 108, 108, 108, 131, 131, 131, 131, 148, 148, 148, 148, 171, 171, 171, 171, 192, 192, 192, 192, 203, 203, 203, 203, 222, 222, 222, 222, 240, 240, 240, 240, 266, 266, 266, 266, 319, 319, 319, 319, 346, 346, 346, 346, 406, 406, 406, 406, 439, 439, 439, 439, 464, 464, 464, 464, 693, 693, 693, 693, 706, 706, 706, 706, 735, 735, 735, 735, 782, 782, 782, 782]}, "dispersion_cm-1": {"(ζ, 0, 0)": {"ζ = 0": [0, 0, 0, 67, 78, 79, 82, 83, 85, 86, 93, 96, 102, 107, 110, 111, 118, 121, 121, 123, 129, 132, 133, 135, 156, 156, 158, 160, 163, 170, 177, 178, 180, 189, 193, 204, 211, 212, 224, 227, 229, 245, 251, 252, 263, 264, 271, 273, 288, 317, 317, 321, 322, 365, 370, 374, 389, 399, 420, 423, 427, 434, 442, 448, 458, 464, 477, 483, 682, 684, 684, 694, 697, 698, 701, 716, 720, 728, 753, 753, 761, 768, 792, 806], "ζ = 1/4*": [36, 45, 68, 73, 76, 76, 82, 84, 85, 87, 93, 93, 100, 109, 111, 113, 117, 120, 132, 134, 135, 136, 138, 141, 157, 161, 167, 170, 176, 177, 184, 188, 193, 195, 197, 206, 209, 220, 220, 222, 234, 240, 245, 247, 253, 257, 265, 284, 302, 302, 312, 327, 334, 357, 365, 377, 398, 400, 412, 416, 432, 434, 447, 453, 463, 463, 471, 482, 686, 688, 692, 693, 699, 700, 701, 714, 724, 725, 745, 749, 756, 758, 799, 807], "ζ = 1/2": [62, 62, 70, 70, 78, 78, 79, 79, 88, 88, 94, 94, 104, 104, 118, 118, 127, 127, 133, 133, 138, 138, 151, 151, 152, 152, 175, 175, 184, 184, 191, 191, 203, 203, 207, 207, 219, 219, 232, 232, 237, 237, 241, 241, 249, 249, 272, 272, 304, 304, 311, 311, 352, 352, 368, 368, 402, 402, 407, 407, 433, 433, 455, 455, 467, 467, 475, 475, 691, 691, 694, 694, 700, 700, 712, 712, 725, 725, 735, 735, 754, 754, 807, 807]}, "(0, ζ, 0)": {"ζ = 0": [0, 0, 0, 67, 78, 79, 81, 82, 85, 86, 95, 96, 102, 107, 110, 111, 111, 120, 121, 124, 129, 132, 133, 133, 154, 156, 156, 160, 169, 170, 176, 178, 189, 193, 199, 204, 211, 215, 224, 227, 229, 247, 251, 252, 261, 265, 266, 273, 289, 308, 317, 322, 326, 363, 370, 375, 389, 404, 420, 427, 433, 434, 442, 448, 458, 467, 477, 483, 677, 682, 684, 688, 697, 701, 716, 716, 720, 728, 733, 753, 761, 772, 787, 808], "ζ = 1/4*": [30, 33, 62, 71, 79, 79, 80, 81, 84, 88, 95, 100, 100, 111, 111, 113, 117, 118, 123, 127, 129, 132, 141, 148, 150, 154, 156, 166, 168, 171, 175, 183, 188, 190, 200, 206, 206, 216, 217, 222, 226, 244, 247, 254, 255, 271, 272, 280, 293, 294, 316, 316, 333, 348, 373, 380, 392, 399, 422, 427, 429, 434, 444, 449, 453, 457, 476, 479, 680, 685, 685, 688, 698, 700, 715, 716, 724, 732, 735, 752, 768, 774, 782, 803], "ζ = 1/2": [56, 56, 62, 62, 79, 79, 84, 84, 88, 88, 104, 104, 106, 106, 112, 112, 119, 119, 127, 127, 138, 138, 141, 141, 153, 153, 166, 166, 173, 173, 176, 176, 189, 189, 203, 203, 210, 210, 214, 214, 237, 237, 241, 241, 270, 270, 278, 278, 295, 295, 308, 308, 337, 337, 379, 379, 394, 394, 426, 426, 429, 429, 443, 443, 457, 457, 472, 472, 684, 684, 688, 688, 699, 699, 715, 715, 730, 730, 745, 745, 774, 774, 790, 790]}, "(0, 0, ζ)": {"ζ = 0": [0, 0, 0, 67, 78, 79, 81, 82, 85, 86, 93, 95, 102, 107, 111, 111, 112, 118, 123, 129, 129, 132, 133, 133, 154, 156, 158, 160, 163, 171, 176, 178, 180, 191, 199, 203, 211, 215, 222, 224, 229, 247, 250, 252, 263, 266, 271, 273, 289, 317, 317, 321, 334, 363, 371, 374, 389, 399, 404, 420, 427, 442, 448, 448, 458, 464, 467, 503, 677, 684, 684, 684, 694, 697, 705, 716, 720, 733, 753, 753, 760, 772, 792, 803], "ζ = 1/4*": [24, 28, 48, 66, 68, 72, 80, 87, 87, 91, 93, 98, 103, 108, 108, 111, 113, 118, 126, 127, 130, 132, 136, 136, 151, 158, 162, 163, 164, 172, 173, 177, 182, 191, 194, 201, 212, 215, 219, 226, 228, 237, 240, 251, 258, 268, 274, 277, 292, 315, 320, 322, 335, 357, 371, 374, 391, 400, 406, 418, 429, 440, 448, 448, 457, 459, 477, 500, 678, 683, 684, 685, 695, 697, 706, 714, 723, 731, 754, 755, 759, 767, 795, 802], "ζ = 1/2": [47, 47, 51, 51, 77, 77, 87, 87, 89, 89, 92, 92, 103, 103, 110, 110, 115, 115, 123, 123, 132, 132, 146, 146, 153, 153, 163, 163, 169, 169, 177, 177, 184, 184, 200, 200, 212, 212, 220, 220, 231, 231, 237, 237, 264, 264, 276, 276, 305, 305, 323, 323, 345, 345, 373, 373, 396, 396, 413, 413, 435, 435, 449, 449, 456, 456, 490, 490, 680, 680, 685, 685, 696, 696, 709, 709, 728, 728, 756, 756, 760, 760, 799, 799]}}, "density_of_states": {"bin_width_cm-1": 50, "percent_of_modes": [1, 13, 14, 12, 12, 5, 6, 4, 7, 6, 0, 0, 0, 5, 8, 5, 1]}, "mean_frequency_cm-1": 323, "mean_frequency_by_element_cm-1": {"Ba": 104, "La": 135, "Al": 489, "O": 383}, "debye_temperature_of_the_mean_frequency_K": 619, "widest_gap_cm-1": 174, "branch_groups": [{"branches": 56, "range_cm-1": [0, 382], "kinetic_energy_percent": {"O": 50, "Ba": 21, "La": 21}}, {"branches": 12, "range_cm-1": [389, 503], "kinetic_energy_percent": {"O": 73, "Al": 25}}, {"branches": 16, "range_cm-1": [677, 808], "kinetic_energy_percent": {"O": 69, "Al": 31}}], "zero_point_energy_meV_per_atom": 60.0, "vibrational_free_energy_meV_per_atom": {"50 K": 60, "100 K": 57, "200 K": 45, "298 K": 25, "600 K": -75, "1000 K": -263}, "vibrational_entropy_J_per_K_mol_atoms": {"50 K": 2.0, "100 K": 7.0, "200 K": 16.3, "298 K": 23.6, "600 K": 38.8, "1000 K": 51.0}, "isochoric_heat_capacity_J_per_K_mol_atoms": {"50 K": 4.4, "100 K": 10.2, "200 K": 16.5, "298 K": 19.8, "600 K": 23.3, "1000 K": 24.3}, "isochoric_specific_heat_at_298_K_J_per_g_K": 0.377, "mean_on_site_force_constant_N_per_m": {"Ba": 108, "La": 184, "Al": 461, "O": 180}, "rms_displacement_along_one_axis_at_298_K_Å": {"Ba": 0.085, "La": 0.07, "Al": 0.067, "O": 0.096}, "rms_displacement_along_one_axis_at_0_K_Å": {"Ba": 0.037, "La": 0.033, "Al": 0.043, "O": 0.062}, "rms_displacement_by_axis_at_298_K_Å": {"Ba": {"a": 0.087, "b": 0.082, "c": 0.085}, "La": {"a": 0.072, "b": 0.07, "c": 0.07}, "Al": {"a": 0.065, "b": 0.07, "c": 0.065}, "O": {"a": 0.094, "b": 0.098, "c": 0.096}}}, "structure": {"cell": {"a": 5.831, "b": 7.279, "c": 9.86}, "sites": [["Ba", "4a", 0.0126, 0.0859, 0.419], ["La", "4a", 0.0157, 0.2472, 0.8028], ["Al", "4a", 0.0174, 0.5271, 0.4161], ["O", "4a", 0.0053, 0.4154, 0.5753], ["O", "4a", 0.1177, 0.7496, 0.4492], ["O", "4a", 0.2414, 0.4359, 0.3159], ["O", "4a", 0.2409, 0.9874, 0.1726]], "relaxed_in": "r²SCAN", "starting_structure": "a calculated one from the Materials Project"}, "ground_state": {"method": "r²SCAN", "program": "dft", "energy_above_hull_meV_per_atom": 0, "magnetic_order": "none"}, "notes_on_the_results": {"notes": ["The zone's boundary is listed only where a wave doubles the cell. The softest mode there has 42% of its kinetic energy on Ba, 36% on La and 15% on O, and moves the atoms mostly along b."]}, "run_times": {"this_property": ["r²SCAN single point (28 atoms, 32 k-points): 32 s on 4 vCPUs (AMD EPYC).", "r²SCAN single point, 189 runs: from 12 s (28 atoms, 32 k-points) to 64 s (56 atoms, 16 k-points) on 16 vCPUs (AMD EPYC), summing to 85 min.", "r²SCAN DFPT permittivity and Born charges with their ground state (28 atoms, 24 k-points, further k-points of its own for the field's response): 73 s on 16 vCPUs (AMD EPYC).", "phonopy, phonon spectrum and thermal properties from given force constants (28 atoms): 5 s on 4 vCPUs (AMD EPYC).", "phonopy, phonon density of states from given force constants (28 atoms): 3 s on 4 vCPUs (AMD EPYC).", "phonopy, phonon dispersion from given force constants (28 atoms): 2 s on 4 vCPUs (AMD EPYC).", "Together these used 23 vCPU-hours."]}}